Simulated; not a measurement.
{"series": "Capture at the (+2/+1) level of defects on a site of Sn in rutile SnO₂", "what_changes": "the atom that is put in", "about": "These values are gathered from the members' own records, and the series may have further members that aren't given here. A pair of members is compared in the methods that have both. The methods disagree on it if two put it in opposite orders, each by more than any stated margin, and it's otherwise too close to tell if one is within that margin. Signs are counted likewise. A percentage is null where the mean size is within the margin. Agreement between methods doesn't show that they're right.", "quantities": [{"quantity": "the level above the valence band, in eV", "methods_and_checks": ["DFT, in supercells of 120 to 224 sites, with the screened hybrid HSE06, r²SCAN with 1/ε∞ of exact exchange (DD-r²SCAN), the middle-range hybrid HISS and plain r²SCAN. Each has its own band edges and its own curves, along the line between the two charges' minima. A small v is a vacancy. HSE06's levels passed their lab check, missing 55 measured ones, mostly in Si, Ge and GaN, by 0.13 eV on average (10% of the gap), while HISS's and r²SCAN's failed it. HSE06's differences within a host missed by 0.14 eV, nearly their own mean size, its only three in oxides were about 0.4 eV too shallow, and no gate oxide or silicon nitride was checked."], "members": [{"member": "V_Sn", "note": "Its own record has further notes.", "HSE06": 0.17}, {"member": "Cr_Sn", "note": "Its own record has further notes.", "HSE06": 0.3, "HISS": 1.01}, {"member": "Mo_Sn", "HSE06": 1.22, "DD-r²SCAN": 1.58, "HISS": 1.48}, {"member": "Tc_Sn", "HSE06": 0.85, "DD-r²SCAN": 1.12, "HISS": 1.0, "r²SCAN": 0.32}, {"member": "W_Sn", "HSE06": 2.03, "DD-r²SCAN": 2.45, "HISS": 2.45, "r²SCAN": 1.31}, {"member": "Re_Sn", "HSE06": 1.78, "DD-r²SCAN": 2.12, "HISS": 2.09, "r²SCAN": 1.14}, {"member": "Ir_Sn", "note": "It's outside the gap in r²SCAN.", "HSE06": 0.29, "DD-r²SCAN": 0.58, "HISS": 0.48, "r²SCAN": -0.19}]}, {"quantity": "the mean of the two charges' relaxation energies, in eV", "methods_and_checks": ["DFT, in supercells of 120 to 224 sites, with the screened hybrid HSE06, r²SCAN with 1/ε∞ of exact exchange (DD-r²SCAN), the middle-range hybrid HISS and plain r²SCAN. Each has its own band edges and its own curves, along the line between the two charges' minima. A small v is a vacancy. These missed their lab check: 20 in HSE06, mostly in GaN, were too large by 0.17 eV on average (53% of their mean), as an offset and not a factor, though changes within a host were good to 28%."], "members": [{"member": "V_Sn", "note": "Its own record has further notes. HSE06's and DD-r²SCAN's rest on an extended curve.", "HSE06": 1.26, "DD-r²SCAN": 1.39, "HISS": 1.48}, {"member": "Cr_Sn", "note": "Its own record has further notes. HSE06's rests on an extended curve.", "HSE06": 1.18, "DD-r²SCAN": 1.28, "HISS": 1.33}, {"member": "Mo_Sn", "HSE06": 0.87, "DD-r²SCAN": 0.93, "HISS": 1.0, "r²SCAN": 0.77}, {"member": "Tc_Sn", "HSE06": 0.78, "DD-r²SCAN": 0.83}, {"member": "W_Sn", "HSE06": 0.87, "DD-r²SCAN": 0.94, "HISS": 0.99, "r²SCAN": 0.78}, {"member": "Re_Sn", "DD-r²SCAN": 0.9, "HISS": 0.96, "r²SCAN": 0.73}, {"member": "Ir_Sn", "note": "r²SCAN's rests on an extended curve.", "HSE06": 0.71, "DD-r²SCAN": 0.74, "r²SCAN": 0.58}]}, {"quantity": "the classical barrier to capturing an electron, in eV, where the level is in the gap and the curves give one under 2.5", "methods_and_checks": ["DFT, in supercells of 120 to 224 sites, with the screened hybrid HSE06, r²SCAN with 1/ε∞ of exact exchange (DD-r²SCAN), the middle-range hybrid HISS and plain r²SCAN. Each has its own band edges and its own curves, along the line between the two charges' minima. A small v is a vacancy. These missed their lab check: half of 16 in HSE06 were 0.12 to 2.3 eV where the measured activation energy is under 0.09, so a high one doesn't show that the real capture is slow."], "members": [{"member": "V_Sn", "note": "Its own record has further notes."}, {"member": "Cr_Sn", "note": "Its own record has further notes. HSE06's and DD-r²SCAN's rest on an extended curve."}, {"member": "Mo_Sn", "r²SCAN": 0.05}, {"member": "Tc_Sn"}, {"member": "W_Sn", "HSE06": 0.0, "r²SCAN": 0.03}, {"member": "Re_Sn", "HSE06": 0.02, "r²SCAN": 0.0}, {"member": "Ir_Sn"}]}, {"quantity": "the classical barrier to capturing a hole, in eV, where the level is in the gap and the curves give one under 2.5", "methods_and_checks": ["DFT, in supercells of 120 to 224 sites, with the screened hybrid HSE06, r²SCAN with 1/ε∞ of exact exchange (DD-r²SCAN), the middle-range hybrid HISS and plain r²SCAN. Each has its own band edges and its own curves, along the line between the two charges' minima. A small v is a vacancy. These missed their lab check: half of 16 in HSE06 were 0.12 to 2.3 eV where the measured activation energy is under 0.09, so a high one doesn't show that the real capture is slow."], "members": [{"member": "V_Sn", "note": "Its own record has further notes. HSE06's and DD-r²SCAN's rest on an extended curve.", "DD-r²SCAN": 0.06, "HISS": 0.09}, {"member": "Cr_Sn", "note": "Its own record has further notes.", "DD-r²SCAN": 0.02, "HISS": 0.02}, {"member": "Mo_Sn", "HSE06": 0.04, "HISS": 0.08, "r²SCAN": 0.01}, {"member": "Tc_Sn", "HSE06": 0.0, "DD-r²SCAN": 0.03, "HISS": 0.0, "r²SCAN": 0.04}, {"member": "W_Sn", "r²SCAN": 0.09}, {"member": "Re_Sn", "r²SCAN": 0.06}, {"member": "Ir_Sn", "HSE06": 0.06, "DD-r²SCAN": 0.01, "HISS": 0.03}]}]}